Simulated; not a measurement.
{"formula": "Sr3AlAs3", "space_group": "Cmce", "property": "core-level binding energy in X-ray photoemission", "of": {"line": "Al 2p3/2"}, "method": {"name": "HSE06 without the valence electrons' spin–orbit coupling, with a core electron taken out of one atom in a supercell of 56 atoms, and the valence electrons relaxed (ΔSCF)", "program": "dft", "known_error": "In our tests without moments, this calculation in HSE06 missed 25 measured lines of B to Ti by 0.45 eV on average, mostly on the low side."}, "notes": ["The hole leaves the supercell charged. The DFT code adds 0.22 eV for its periodic images, with the electrons' permittivity of 7.4 to 8.1 that it gives in r²SCAN.", "Counted from the valence band's top, an energy tells as much of that top as of the atom's charge, and a spectrum that is counted from the Fermi level would lie higher.", "The energies are the calculation's own, with no measured line to set their scale. In the supercell, the DFT code's search for a lower state of the electrons was off. Satellites, vibrations and surfaces are left out.", "The remaining notes are on the crystal's structure and ground state.", "The gap in r²SCAN+rVV10 is typically 20 to 30% too narrow, by our tests."], "caution": "The crystal's structure or ground state is in some doubt; see the notes after the results.", "values": {"binding_energy_from_the_valence_band_top_eV": 72.77, "counted_from": "the valence band's top"}, "structure": {"cell": {"a": 19.129, "b": 6.564, "c": 12.688}, "sites": [["Sr", "8f", 0, 0.174, 0.1512], ["Sr", "16g", 0.1769, 0.1877, 0.8687], ["Al", "8d", 0.4153, 0, 0], ["As", "8f", 0, 0.2096, 0.3976], ["As", "16g", 0.1586, 0.2042, 0.6201]], "relaxed_in": "r²SCAN+rVV10", "starting_structure": "a measured one from the Crystallography Open Database"}, "ground_state": {"method": "r²SCAN+rVV10", "program": "dft", "energy_above_hull_meV_per_atom": 0, "magnetic_order": "none"}, "notes_on_the_results": {"notes": ["The same calculation in plain r²SCAN gives 74.47 eV. Part of that difference is the core's own, and alike in all of the element's crystals.", "The remaining notes are on the crystal's structure and ground state.", "Learned potentials relaxed some other structures of this formula and put them higher, and DFT didn't calculate them, so one may still be lower."]}, "run_times": {"this_property": ["HSE06 single point (28 atoms, 12 k-points): 47 s on 16 vCPUs (AMD EPYC).", "r²SCAN DFPT permittivity and Born charges with their ground state (28 atoms, 45 k-points, further k-points of its own for the field's response): 5.8 min on 16 vCPUs (AMD EPYC).", "pydefect, image-charge correction: 2 s on 4 vCPUs (AMD EPYC).", "HSE06 ΔSCF core-level binding energy from a ground state and a spin-polarised core-hole run (56 atoms, 6 k-points): 29 min on 32 vCPUs (AMD EPYC).", "r²SCAN+rVV10 single point (28 atoms, 12 k-points): 19 s on 4 vCPUs (AMD EPYC).", "r²SCAN single point (28 atoms, 12 k-points): 26 s on 4 vCPUs (AMD EPYC).", "r²SCAN ΔSCF core-level binding energy from a ground state and a spin-polarised core-hole run (56 atoms, 6 k-points): 2.4 min on 16 vCPUs (AMD EPYC).", "Together these used 18 vCPU-hours."]}}